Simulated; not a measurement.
{"material": "amorphous SiO₂/largely crystalline HfO₂ with an oxide layer of 50% Mg and 50% Rb", "family": "dipole layers between amorphous silica and largely crystalline hafnia", "design": {"dopant": "Rb", "codopant": "Mg", "share": 50}, "added_cations_1e14_per_cm2": {"Mg": 3.63, "Rb": 3.63}, "method": "Learned potentials made this structure. NEP89 quenched the two films, and PET-MAD relaxed them, and then, with every mass set to 25 u, melted the middle of the stack at 5000 K, held it at 3200 K for 4.5 ps, cooled it to 1400 K in 9 ps and then to 100 K, and relaxed it. r²SCAN at 500 eV (PAW, Γ point, dipole correction) then relaxed it for up to 12 steps, towards 0.12 eV/Å. Atoms tagged 0 stayed where the potentials put them, and those tagged 2 moved as one body. The undoped stacks' and crystalline oxides' values were calculated beforehand in the DFT code, with the same PAW files. A threshold shift is the vacuum step of a blank, which is the same stack with a layer of HfO₂, less this stack's.", "check_against_measurements": "This method missed its check: for six elements, differences between mean shifts were 0.32 V off, where 0.25 was allowed and predicting no change gives 0.44. That supports a large change's direction, and not its size. The other quantities are unchecked. No measured shift was compared for Rb.", "limits": "There is no silicon channel, gate metal or fixed charge, and the layer was put at the interface by hand. The potentials have no explicit long-range electrostatics. PET-MAD's energies favour large dipoles more than r²SCAN's do, so it probably exaggerates differences between layers. The slab's free faces can set its gap. The melt's height is fixed by an assumed volume for each oxide, which the added thickness mostly repeats.", "note": "This is one small glass. Its step scatters from glass to glass by 0.6 to 1.2 V, depending on the layer, so only the mean of many is a prediction. A state's shares are as the DFT code divides it among the atoms, and another division would give other shares.", "zero_of_the_shifts": "The blank only adds HfO₂ to HfO₂, which should shift nothing, yet its vacuum step lies 0.26 ± 0.05 V from that of the stack with no layer, for an unknown cause. So the zero of these shifts is unsure by about that much, and those from the blank were mostly more negative than the measured ones.", "threshold_shift_of_all_cells_V": {"mean": -1.329, "standard_error": 0.092, "cells": 126, "mean_from_the_stack_with_no_layer": -1.071}, "r2SCAN": {"vacuum_step_hafnia_less_silica_eV": -1.161, "slab_gap_eV": 3.558, "highest_filled_state_shares": {"O": 0.93, "Si": 0.04, "Hf": 0.01, "Mg": 0.0, "Rb": 0.02}, "lowest_empty_state_shares": {"O": 0.39, "Si": 0.0, "Hf": 0.6, "Mg": 0.0, "Rb": 0.0}, "threshold_shift_V": 0.016, "largest_force_left_eV_per_angstrom": 0.117, "dopants": {"Mg": {"effective_coordination_number": 4.22, "oxygen_bond_angstrom": 2.016, "share_of_its_oxygens_on_Si": 0.38, "share_of_its_oxygens_on_Hf": 0.75}, "Rb": {"effective_coordination_number": 6.56, "oxygen_bond_angstrom": 2.953, "share_of_its_oxygens_on_Si": 0.67, "share_of_its_oxygens_on_Hf": 0.57}}, "Si_O_Si_bridges": 43, "oxygens_on_one_Si": 10, "O_O_bonds": 0}, "structure_from_the_learned_potentials": {"cell_angstrom": [10.5, 10.5, 29.0], "elements": "O O O O O O O O O Si O O Si Si O Si Si Si O O O O O O O Si O O O O O Si O O O O O O O O O O Si Si Si O Si O O O Si O O O Si Si O O Si Si Si O Si O Si Si O O Si O Si Si O Hf O O Hf Hf Hf O O Hf Hf O O O O Hf O O O O Hf Hf Hf Hf Hf O O O O Hf Hf O O O Hf O Hf O O O Hf Hf O O Hf O O Hf O Hf O O O Hf Hf O O O O O O Hf O O O O O O O O O O O O O O Mg O Rb Rb Rb Mg Rb Mg O Mg", "tags": "01101110110101000101001000100111001000011100110111111101000100000100111121112212122111121122111111222112222212221121222222121221111122122212111111111111111111", "positions_angstrom": [[2.528, 2.356, 7.942], [2.917, 8.353, 11.036], [9.141, 10.315, 11.032], [9.384, 2.866, 5.67], [1.965, 9.401, 14.315], [2.589, 2.7, 12.482], [10.064, 0.021, 13.526], [5.701, 1.542, 8.328], [3.888, 2.537, 10.109], [2.236, 8.718, 9.578], [9.777, 0.232, 5.939], [9.723, 7.854, 10.389], [1.121, 2.605, 8.716], [0.726, 10.41, 14.714], [4.651, 5.591, 5.4], [5.046, 5.304, 8.554], [5.757, 1.38, 6.715], [9.884, 9.403, 9.921], [10.267, 6.33, 7.755], [1.321, 1.411, 14.768], [6.161, 8.542, 8.057], [0.676, 4.146, 8.56], [4.601, 8.698, 14.119], [8.3, 8.687, 6.388], [2.06, 7.514, 8.54], [2.782, 2.344, 6.324], [3.318, 8.628, 16.449], [6.246, 7.569, 5.614], [6.214, 5.723, 7.522], [7.282, 7.201, 9.979], [0.966, 9.647, 9.891], [8.632, 6.689, 10.646], [2.756, 3.814, 5.636], [6.211, 10.37, 6.24], [6.232, 1.944, 10.993], [10.495, 1.789, 7.875], [9.468, 9.701, 8.394], [2.093, 6.323, 6.231], [4.251, 1.66, 6.102], [3.452, 9.745, 9.161], [1.376, 2.088, 10.249], [5.489, 9.014, 10.636], [6.706, 8.83, 6.56], [8.045, 3.649, 6.256], [3.974, 9.599, 10.742], [5.278, 1.983, 13.659], [3.29, 5.213, 6.218], [8.219, 8.754, 13.057], [7.544, 3.244, 12.97], [4.825, 6.658, 9.445], [3.475, 9.38, 15.002], [5.705, 4.054, 9.352], [7.457, 0.62, 12.94], [8.405, 6.327, 12.189], [1.117, 7.121, 7.269], [6.594, 2.041, 12.639], [1.428, 1.684, 5.675], [7.371, 4.934, 5.428], [9.78, 4.975, 8.521], [2.807, 1.914, 11.102], [6.162, 5.963, 5.917], [6.855, 2.518, 6.279], [9.676, 9.382, 6.823], [8.59, 4.231, 7.696], [10.389, 1.69, 6.243], [5.912, 7.882, 9.507], [3.717, 4.89, 7.748], [0.492, 8.458, 6.578], [8.758, 10.225, 12.617], [9.227, 5.319, 9.994], [5.441, 2.476, 9.682], [8.542, 7.21, 13.574], [3.54, 9.119, 23.6], [3.189, 2.119, 14.344], [10.451, 0.367, 19.911], [5.137, 5.319, 17.916], [1.791, 2.718, 23.17], [1.792, 7.968, 23.168], [0.038, 4.348, 17.747], [7.043, 6.678, 23.536], [0.662, 2.64, 18.618], [3.54, 5.304, 22.07], [5.291, 7.967, 23.168], [8.74, 0.556, 17.892], [0.432, 7.922, 18.953], [7.37, 4.45, 16.058], [7.114, 5.874, 19.742], [0.045, 0.054, 22.069], [0.029, 5.479, 19.917], [10.369, 4.34, 15.867], [0.039, 3.869, 23.594], [5.29, 9.434, 21.78], [1.907, 1.444, 19.475], [5.261, 1.733, 19.369], [5.153, 6.606, 19.408], [10.369, 9.727, 18.089], [6.921, 4.223, 17.876], [6.812, 10.107, 15.975], [0.042, 6.68, 23.536], [3.542, 1.429, 23.542], [1.792, 4.183, 21.778], [7.026, 9.768, 17.926], [3.69, 9.417, 18.232], [8.793, 9.438, 21.776], [1.793, 1.456, 21.588], [8.794, 6.709, 21.582], [8.791, 2.716, 23.163], [0.042, 9.121, 23.594], [8.627, 1.778, 19.484], [7.038, 3.867, 23.589], [5.288, 1.455, 21.582], [7.042, 1.428, 23.533], [8.995, 6.834, 19.377], [1.844, 6.483, 19.448], [5.291, 6.706, 21.585], [1.859, 10.403, 18.142], [5.289, 2.717, 23.163], [8.79, 4.186, 21.775], [8.797, 1.458, 21.58], [0.041, 5.303, 22.068], [1.794, 6.705, 21.585], [7.041, 0.051, 22.067], [8.563, 8.558, 18.451], [3.541, 3.87, 23.596], [5.682, 8.31, 18.446], [7.04, 5.303, 22.068], [3.541, 0.052, 22.074], [6.874, 2.886, 19.768], [5.779, 2.62, 17.446], [3.846, 0.454, 15.358], [3.544, 5.438, 20.036], [3.656, 0.235, 19.984], [1.794, 9.432, 21.776], [8.792, 7.97, 23.164], [7.021, 0.316, 19.824], [3.541, 6.678, 23.54], [0.042, 1.428, 23.54], [5.289, 4.184, 21.774], [1.909, 5.289, 17.846], [7.042, 9.119, 23.593], [3.482, 2.66, 19.001], [0.034, 9.882, 16.09], [9.063, 5.894, 17.685], [3.352, 7.839, 19.359], [3.464, 0.432, 11.522], [9.86, 6.751, 14.312], [8.78, 3.349, 18.267], [3.434, 3.512, 15.614], [5.537, 1.179, 16.052], [5.155, 0.285, 17.891], [1.906, 6.352, 15.044], [5.631, 4.975, 14.063], [8.795, 2.076, 15.436], [6.479, 8.841, 14.494], [10.152, 3.791, 12.575], [3.601, 4.051, 17.531], [7.335, 7.039, 14.629], [8.825, 5.675, 15.691]]}, "structure_after_r2SCAN": {"cell_angstrom": [10.5, 10.5, 29.0], "elements": "O O O O O O O O O Si O O Si Si O Si Si Si O O O O O O O Si O O O O O Si O O O O O O O O O O Si Si Si O Si O O O Si O O O Si Si O O Si Si Si O Si O Si Si O O Si O Si Si O Hf O O Hf Hf Hf O O Hf Hf O O O O Hf O O O O Hf Hf Hf Hf Hf O O O O Hf Hf O O O Hf O Hf O O O Hf Hf O O Hf O O Hf O Hf O O O Hf Hf O O O O O O Hf O O O O O O O O O O O O O O Mg O Rb Rb Rb Mg Rb Mg O Mg", "tags": "01101110110101000101001000100111001000011100110111111101000100000100111121112212122111121122111111222112222212221121222222121221111122122212111111111111111111", "positions_angstrom": [[2.528, 2.356, 7.942], [2.95, 8.347, 11.04], [9.234, 10.418, 10.923], [9.384, 2.866, 5.67], [2.223, 9.49, 14.024], [2.695, 2.771, 12.398], [10.313, 0.1, 13.318], [5.701, 1.542, 8.328], [3.923, 2.53, 10.06], [2.3, 8.715, 9.568], [9.777, 0.232, 5.939], [9.773, 7.89, 10.393], [1.121, 2.605, 8.716], [0.974, 10.447, 14.495], [4.651, 5.591, 5.4], [5.046, 5.304, 8.554], [5.757, 1.38, 6.715], [9.957, 9.424, 9.888], [10.267, 6.33, 7.755], [1.538, 1.446, 14.671], [6.161, 8.542, 8.057], [0.676, 4.146, 8.56], [4.848, 8.916, 13.688], [8.3, 8.687, 6.388], [2.06, 7.514, 8.54], [2.782, 2.344, 6.324], [3.677, 8.636, 16.08], [6.246, 7.569, 5.614], [6.214, 5.723, 7.522], [7.333, 7.195, 9.884], [1.036, 9.663, 9.826], [8.665, 6.729, 10.608], [2.756, 3.814, 5.636], [6.211, 10.37, 6.24], [6.3, 1.951, 10.937], [10.495, 1.789, 7.875], [9.468, 9.701, 8.394], [2.093, 6.323, 6.231], [4.251, 1.66, 6.102], [3.536, 9.715, 9.172], [1.397, 2.083, 10.241], [5.542, 8.99, 10.651], [6.706, 8.83, 6.56], [8.045, 3.649, 6.256], [4.03, 9.58, 10.773], [5.504, 2.097, 13.601], [3.29, 5.213, 6.218], [8.384, 8.885, 12.944], [7.697, 3.415, 12.726], [4.843, 6.651, 9.462], [3.74, 9.481, 14.683], [5.72, 4.069, 9.352], [7.695, 0.795, 12.873], [8.377, 6.421, 12.146], [1.117, 7.121, 7.269], [6.778, 2.165, 12.528], [1.428, 1.684, 5.675], [7.371, 4.934, 5.428], [9.78, 4.975, 8.521], [2.849, 1.917, 11.055], [6.162, 5.963, 5.917], [6.855, 2.518, 6.279], [9.676, 9.382, 6.823], [8.59, 4.231, 7.696], [10.389, 1.69, 6.243], [5.936, 7.876, 9.501], [3.717, 4.89, 7.748], [0.492, 8.458, 6.578], [8.94, 10.351, 12.513], [9.256, 5.342, 9.994], [5.477, 2.484, 9.659], [8.702, 7.343, 13.463], [3.85, 9.169, 23.252], [3.367, 2.218, 14.224], [10.765, 0.406, 19.58], [5.441, 5.417, 17.573], [2.102, 2.769, 22.822], [2.102, 8.018, 22.819], [0.337, 4.399, 17.427], [7.353, 6.728, 23.188], [0.944, 2.698, 18.338], [3.851, 5.354, 21.721], [5.602, 8.017, 22.82], [9.057, 0.611, 17.564], [0.707, 7.973, 18.681], [7.655, 4.509, 15.761], [7.413, 5.918, 19.396], [0.355, 0.104, 21.721], [0.339, 5.519, 19.582], [10.644, 4.402, 15.544], [0.349, 3.919, 23.245], [5.6, 9.484, 21.432], [2.212, 1.476, 19.128], [5.562, 1.791, 19.04], [5.455, 6.687, 19.063], [10.656, 9.75, 17.804], [7.21, 4.291, 17.58], [7.099, 10.225, 15.673], [0.352, 6.73, 23.188], [3.853, 1.479, 23.194], [2.102, 4.233, 21.43], [7.328, 9.838, 17.609], [4.005, 9.479, 17.863], [9.104, 9.488, 21.428], [2.104, 1.506, 21.24], [9.105, 6.759, 21.234], [9.102, 2.767, 22.814], [0.352, 9.171, 23.246], [8.946, 1.837, 19.145], [7.349, 3.918, 23.241], [5.598, 1.505, 21.234], [7.353, 1.478, 23.185], [9.304, 6.893, 19.061], [2.146, 6.551, 19.122], [5.602, 6.756, 21.236], [2.156, 10.436, 17.792], [5.6, 2.768, 22.815], [9.101, 4.236, 21.427], [9.107, 1.508, 21.232], [0.351, 5.353, 21.72], [2.104, 6.755, 21.236], [7.352, 0.101, 21.719], [8.843, 8.609, 18.15], [3.852, 3.92, 23.247], [5.976, 8.381, 18.096], [7.351, 5.353, 21.719], [3.852, 0.102, 21.725], [7.187, 2.938, 19.443], [6.065, 2.696, 17.142], [4.073, 0.528, 15.156], [3.848, 5.495, 19.678], [3.962, 0.274, 19.634], [2.104, 9.482, 21.428], [9.103, 8.02, 22.816], [7.33, 0.374, 19.486], [3.851, 6.728, 23.191], [0.352, 1.478, 23.191], [5.599, 4.234, 21.425], [2.179, 5.38, 17.512], [7.352, 9.169, 23.245], [3.772, 2.714, 18.697], [0.289, 9.8, 15.808], [9.387, 5.952, 17.381], [3.647, 7.899, 18.981], [3.508, 0.446, 11.501], [10.076, 6.865, 14.063], [9.076, 3.404, 17.922], [3.609, 3.652, 15.419], [5.829, 1.29, 15.707], [5.462, 0.354, 17.565], [2.151, 6.416, 14.75], [5.827, 5.128, 13.892], [9.074, 2.14, 15.192], [6.681, 8.949, 14.277], [10.352, 3.982, 12.468], [3.867, 4.182, 17.312], [7.561, 7.189, 14.583], [9.094, 5.746, 15.442]]}, "run_times": ["melt and quench of 2 cells with the learned potential PET-MAD, 64 runs (158 atoms): 4,064 to 5,571 s each on 4 vCPUs (AMD EPYC).", "r²SCAN relaxation, 126 runs (158 atoms): 115 to 1,168 s each on 16 vCPUs (AMD EPYC, Intel Xeon).", "HSE06 single point, 4 runs (158 atoms): 514 to 966 s each on 16 vCPUs (AMD EPYC, Intel Xeon)."]}